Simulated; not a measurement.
{"formula": "Zr2WCo3", "space_group": "R-3m", "property": "plasma frequency and Fermi velocity", "method": {"name": "r²SCAN", "program": "The DFT code and BoltzTraP2 26.3.1", "known_error": "In our tests on 28 metals, its plasma frequencies missed the measured ones by 13% in the median and were mostly too high, most of all in the magnets Fe and FeSn, at 1.7 and 2.6 times the measured."}, "notes": ["BoltzTraP2 interpolated the bands from 826 irreducible k-points. The sums over the Fermi surface are at 300 K, without spin–orbit coupling. The plasma frequency is Drude's, unscreened. All electrons are taken to have one mean free path λ, which isn't calculated. Correlations that make electrons heavier are left out.", "These are the figures of the magnetic order that is given, and can change much with that order.", "The remaining notes are on the crystal's structure and ground state.", "r²SCAN puts the magnetic metals Cr, Fe and Co too low in energy beside many of their compounds, so one that has been made can seem unstable, most of all where that element is among its competing phases.", "r²SCAN can give a metal moments that are too large, or that the real one lacks, and can choose the wrong order."], "values": {"plasma_frequency_eV": 2.5, "rms_fermi_velocity_1e5_m_per_s": 2.26, "resistivity_times_mean_free_path_1e-16_ohm_m2": 19.5, "lowest_plasma_frequency_eV": 1.94, "highest_plasma_frequency_eV": 2.73, "resistivity_times_mean_free_path_along_best_axis_1e-16_ohm_m2": 16.6, "resistivity_times_mean_free_path_along_worst_axis_1e-16_ohm_m2": 30.0}, "structure": {"cell": {"a": 5.105, "c": 12.02}, "sites": [["Zr", "6c", 0, 0, 0.3714], ["W", "3a", 0, 0, 0], ["Co", "9d", 0.5, 0, 0.5]], "relaxed_in": "r²SCAN", "starting_structure": "a calculated one, made by putting other elements into a structure from the Materials Project or the Crystallography Open Database and relaxing it with the learned potential PET-OMat"}, "ground_state": {"method": "r²SCAN", "program": "dft", "energy_above_hull_meV_per_atom": 101, "magnetic_order": "antiferromagnetic"}, "notes_on_the_results": {"notes": ["The plasma frequency is 2.73 eV in the ab plane and 1.94 along c, with a root mean square of 2.50. On their own k-mesh, these sums have 0.70 states per eV and atom at the Fermi level.", "The resistivity times λ is 16.6 × 10⁻¹⁶ Ω m² in the ab plane and 30.0 along c, with a harmonic mean of 19.5."]}, "run_times": {"this_property": ["r²SCAN single point with band energies, 8 runs (12 atoms, 500 k-points, spin-polarised): from 16 s (bands at 58 k-points) to 65 s (bands at 320 k-points) on 16 vCPUs (AMD EPYC), summing to 5.6 min.", "BoltzTraP2, band interpolation and Boltzmann transport, 4 runs (12 atoms, 20 bands): from 8 s (58 irreducible k-points) to 16 s (826 irreducible k-points) on 4 vCPUs (AMD EPYC), summing to 44 s.", "Together these used 92 vCPU-minutes."]}}